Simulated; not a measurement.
{"formula": "Cu4O3", "space_group": "I4_1/amd", "property": "a calculation that gave no result", "of": {"calculation": "magnetocrystalline anisotropy", "settings": {"functional": "r2SCAN", "self-consistent": false}}, "method": {"name": "magnetocrystalline anisotropy, for the crystal as relaxed in r²SCAN", "program": "dft"}, "notes": ["The remaining notes are on the crystal's structure and ground state.", "r²SCAN binds monovalent Cu in oxides too weakly against divalent Cu and the metal, by about 0.1 eV for each Cu atom in our test against measurement. So it makes Cu₂O unstable against CuO and Cu, though the real one is stable.", "r²SCAN can choose the wrong magnetic order, or give one to a crystal that really has none."], "caution": "The crystal's structure or ground state is in some doubt; see the notes after the results.", "structure": {"origin_choice": 2, "cell": {"a": 5.799, "c": 9.845}, "sites": [["Cu", "8c", 0, 0, 0], ["Cu", "8d", 0, 0, 0.5], ["O", "4a", 0, 0.75, 0.125], ["O", "8e", 0, 0.25, 0.1366]], "relaxed_in": "r²SCAN", "starting_structure": "a measured one from the Crystallography Open Database"}, "ground_state": {"method": "r²SCAN", "program": "dft", "energy_above_hull_meV_per_atom": 13, "magnetic_order": "antiferromagnetic"}, "notes_on_the_results": {"notes": ["The anisotropy is not settled, since the spins' response to spin–orbit coupling comes out unstable. An unstable response may be the method's fault, or the calculated collinear order may be no minimum.", "The remaining notes are on the crystal's structure and ground state.", "In its magnetic order, a distortion strains the crystal by up to 0.4% and shifts atoms by up to 0.02 Å, which is averaged out in the structure that is given.", "Without a U, the gap in r²SCAN of a compound with moments on an open d shell can be several times too narrow."]}, "run_times": {"this_calculation": ["r²SCAN single point with force-theorem magnetic anisotropy, stopped by an error, 3 runs (28 atoms, 64 k-points, spin-polarised): 84 s to 3.8 min each on 16 vCPUs (AMD EPYC), summing to 6.9 min."]}}